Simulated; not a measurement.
{"formula": "SbAsP2", "space_group": "R3m", "property": "band gap", "method": {"name": "HSE06, without phonons or spin–orbit coupling, but for the values that name the coupling", "program": "dft", "known_error": "In our tests HSE06 closed several narrow gaps, of up to 0.3 eV, and an optical one of 0.75 eV. A zero can also be false where the real crystal has a lower symmetry."}, "values": {"band_gap_eV": 0.0, "band_gap_with_spin_orbit_eV": 0.0}, "structure": {"cell": {"a": 3.673, "c": 23.057}, "sites": [["Sb", "3a", 0, 0, 0], ["As", "3a", 0, 0, 0.1952], ["P", "3a", 0, 0, 0.4761], ["P", "3a", 0, 0, 0.7291]], "relaxed_in": "r²SCAN+rVV10", "starting_structure": "a calculated one from the Alexandria database"}, "ground_state": {"method": "r²SCAN+rVV10", "program": "dft", "energy_above_hull_meV_per_atom": 117, "band_gap_eV": 0.0, "band_gap_with_spin_orbit_eV": 0.0, "magnetic_order": "none"}, "notes_on_the_results": {"notes": ["The valence and conduction bands overlap, by at least 0.61 eV.", "When HSE06 is made self-consistent with spin–orbit coupling, any gap is still under 0.05 eV."]}, "run_times": {"this_property": ["HSE06 single point with band energies (4 atoms, 200 k-points, bands at 5 k-points): 18 s on 16 vCPUs (Intel Xeon).", "HSE06+SOC single point with band energies (4 atoms, 200 k-points, bands at 3 k-points): 1.7 min on 16 vCPUs (AMD EPYC).", "Together these used 31 vCPU-minutes."]}}